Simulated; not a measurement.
{"formula": "Ba3SrMo4O16", "space_group": "P1", "property": "Seebeck coefficient against doping and temperature", "of": {"carriers": "holes"}, "method": {"name": "Boltzmann equation at a constant relaxation time, on HSE06's bands with spin–orbit coupling, as our own script fitted them to its levels and r²SCAN's", "program": "The DFT code and BoltzTraP2 26.3.1", "known_error": "In our only tests with gaps over 1 eV in r²SCAN, on three oxides and TiCoSb, whose gaps reach 2.2 eV, it fell short of all 14 measured coefficients, typically by a third. Our checks add no k-points between the lines that a note describes, so a value can occasionally be off by several times what they show, above all where many bands cross near an edge, as in a supercell."}, "notes": ["Each mass is that of one parabolic band with as many holes and the same conductivity or Seebeck coefficient.", "The values without an axis are for grains of all orientations side by side. In so low a symmetry the axes are the conductivity's principal ones, which are found anew at each doping and temperature.", "While one sign of carrier conducts, the coefficient depends on how the relaxation time changes with energy, and not on its length. The second set of values has scattering in proportion to the density of states, which in doped crystals missed measurements by more, nearly always falling short, and sometimes had the wrong sign.", "Doping only moves the Fermi level in the static crystal's bands, which is crude at 10²¹ per cm³. Phonon drag and polarons are left out, and whether the crystal can be so doped or so heated isn't calculated.", "The remaining notes are on the crystal's structure and ground state.", "In a wide-gap oxide of Ti, V, Nb, Ta, Mo or W, the gap in r²SCAN is typically 0 to 15% below the measured edge of absorption, by our tests."], "caution": "Some of these results are doubtful; see the notes after them.", "values": {"net_doping_per_cm3": [1e+18, 1e+19, 1e+20, 1e+21], "seebeck_coefficient_microvolt_per_K": {"300 K": [750, 551, 354, 164], "600 K": [814, 615, 417, 220], "900 K": [849, 651, 452, 254]}, "seebeck_coefficient_with_scattering_by_density_of_states_microvolt_per_K": {"300 K": [677, 479, 285, 113], "600 K": [771, 573, 375, 182], "900 K": [818, 620, 421, 225]}, "seebeck_coefficient_by_axis_microvolt_per_K": {"best conducting": {"300 K": [759, 561, 364, 174], "600 K": [820, 621, 423, 225], "900 K": [849, 650, 452, 253]}, "second": {"300 K": [738, 540, 343, 153], "600 K": [null, null, null, null], "900 K": [null, null, null, null]}, "third": {"300 K": [748, 550, 352, 158], "600 K": [815, 617, 419, 222], "900 K": [864, 665, 467, 271]}}, "conductivity_over_relaxation_time_1e18_per_ohm_m_s": {"300 K": [0.0049, 0.049, 0.48, 4.3], "600 K": [0.0031, 0.031, 0.31, 2.9], "900 K": [0.0022, 0.022, 0.22, 2.1]}, "conductivity_over_relaxation_time_by_axis_1e18_per_ohm_m_s": {"best conducting": {"300 K": [0.0069, 0.069, 0.69, 6.4], "600 K": [0.0048, 0.048, 0.48, 4.5], "900 K": [0.0034, 0.034, 0.34, 3.2]}, "second": {"300 K": [0.0052, 0.052, 0.52, 4.4], "600 K": [null, null, null, null], "900 K": [null, null, null, null]}, "third": {"300 K": [0.0024, 0.024, 0.24, 2.2], "600 K": [0.0015, 0.015, 0.15, 1.4], "900 K": [0.0011, 0.011, 0.11, 1.1]}}, "fermi_level_below_the_valence_band_top_eV": {"300 K": [-0.16, -0.1, -0.04, 0.03], "600 K": [-0.39, -0.27, -0.15, -0.02], "900 K": [-0.63, -0.45, -0.27, -0.09]}, "conductivity_mass_in_electron_masses": {"300 K": [5.8, 5.8, 5.9, 6.5], "600 K": [9.0, 9.0, 9.1, 9.8], "900 K": [13, 13, 13, 13]}, "seebeck_mass_in_electron_masses": {"300 K": [7.3, 7.3, 7.3, 7.0], "600 K": [6.0, 6.0, 5.9, 5.7], "900 K": [5.2, 5.2, 5.2, 5.1]}, "highest_power_factor_over_relaxation_time_1e10_W_per_m_K2_s": {"300 K": 12, "600 K": 14, "900 K": 14}, "doping_at_that_power_factor_per_cm3": {"300 K": 9e+20, "600 K": 1e+21, "900 K": 1e+21}, "seebeck_coefficient_at_that_power_factor_microvolt_per_K": {"300 K": 177, "600 K": 220, "900 K": 254}, "gap_of_these_bands_eV": 5.48}, "structure": {"cell": {"a": 5.561, "b": 7.418, "c": 10.814, "alpha": 72.61, "beta": 75.07, "gamma": 68}, "sites": [["Ba", "1a", 0, 0, 0], ["Ba", "1a", 0.0032, 0.5022, 0.4957], ["Ba", "1a", 0.7504, 0.6244, 0.8725], ["Sr", "1a", 0.7507, 0.1268, 0.3742], ["Mo", "1a", 0.2505, 0.3705, 0.1279], ["Mo", "1a", 0.2509, 0.8815, 0.6182], ["Mo", "1a", 0.5009, 0.755, 0.2526], ["Mo", "1a", 0.5023, 0.2474, 0.743], ["O", "1a", 0.0366, 0.1095, 0.5401], ["O", "1a", 0.0513, 0.6073, 0.0522], ["O", "1a", 0.081, 0.1981, 0.1547], ["O", "1a", 0.1098, 0.6926, 0.6445], ["O", "1a", 0.1848, 0.8163, 0.3503], ["O", "1a", 0.19, 0.3037, 0.8444], ["O", "1a", 0.2941, 0.8854, 0.774], ["O", "1a", 0.3152, 0.3676, 0.2806], ["O", "1a", 0.461, 0.7572, 0.0948], ["O", "1a", 0.4605, 0.2431, 0.5867], ["O", "1a", 0.5539, 0.3141, 0.0201], ["O", "1a", 0.5649, 0.8333, 0.5175], ["O", "1a", 0.6545, 0.4285, 0.7215], ["O", "1a", 0.6596, 0.9318, 0.2333], ["O", "1a", 0.6961, 0.5156, 0.3288], ["O", "1a", 0.7055, 0.0152, 0.8218]], "relaxed_in": "r²SCAN", "starting_structure": "a calculated one from the Materials Project"}, "ground_state": {"method": "r²SCAN", "program": "dft", "energy_above_hull_meV_per_atom": 5, "magnetic_order": "none"}, "notes_on_the_results": {"notes": ["The holes are so heavy that they may hop rather than move in bands, which the calculation assumes.", "The bands are r²SCAN's, corrected by a fit to HSE06's own levels at 37 k-points. Near the edges the fit misses a point that is left out of it by about 1 meV, on average.", "The bands have a gap of 5.48 eV, against a gap of 4.40 eV in r²SCAN with spin–orbit coupling.", "Within 0.3 eV of their top, the valence bands have maxima at Γ (one valley), at Γ (one valley, 0.02 eV lower), at a point near k = (0.01, 0.2, −0.1) (2 valleys, in one spin–orbit branch, 0.09 eV lower), at a point near k = (0.06, 0.42, −0.22) (2 valleys, in one spin–orbit branch, 0.18 eV lower) and further off at other points. Here k is in the reciprocal axes of the conventional cell. Valleys with a barrier of under 15 meV between them count as one. Where the coupling parts the spins, a valley that is named for a point may lie beside it. Where two bands cross, the interpolation can make the crossing look like a valley.", "The sums count the calculated bands' states within 1.2 eV of the band edges, with BoltzTraP2's limit on the Fermi function's argument (fd._FD_XMAX) set to 60. For the second set, our script finds the mean squared velocity at each energy in bins of 0.005 meV, on up to eight randomly shifted k-meshes.", "BoltzTraP2 interpolated the bands from 362 k-points that symmetry leaves distinct, and misses further points near the edges by about 2 meV. The crystal's lattice planes lie up to 10.2 Å apart, so each k-point near a band edge was put on a line of 12 across the zone, at right angles to those planes. As a check, the sums were repeated with lines of half as many, and with a Fourier series that is smoother from one line to the next, each time with other random shifts. That changes the given tables of Seebeck coefficients and conductivities by 4% or less, with a coefficient's size taken as at least 86 μV/K and at most 500. Any that it changes by over 5%, or doesn't give, is null, as is an axis's coefficient wherever its conductivity is. So is any mass or power factor that rests on one, or itself changes by over 10%, or whose best doping isn't settled.", "The highest power factor is sought among the dopings of 10¹⁷ to 10²¹ per cm³ that give the coefficient the carriers' own sign, and leave the Fermi level within 0.5 eV of the gap. At 600 and 900 K it is still rising at one of those limits."]}, "run_times": {"this_property": ["r²SCAN+SOC single point with band energies, 3 runs (24 atoms, 24 k-points): from 29 s (bands at 7 k-points) to 2.4 min (bands at 53 k-points) on 16 vCPUs (Intel Xeon), summing to 5.2 min.", "Gaussian-process model of a hybrid's correction to the bands, 3 runs: 2 to 3 s each on 4 vCPUs (AMD EPYC), summing to 7 s.", "HSE06+SOC single point with band energies, 4 runs (24 atoms, 12 k-points, light settings): from 66 s (bands at 6 k-points) to 5.2 min (bands at 9 k-points) on 32 vCPUs, summing to 12 min.", "r²SCAN+SOC single point with band energies, 4 runs (24 atoms, 24 k-points): from 2.1 min to 6.7 min (both of those: bands at 67 k-points) on 16 vCPUs (Intel Xeon), summing to 14 min.", "BoltzTraP2, band interpolation and Boltzmann transport, 3 runs (24 atoms, 54 bands): from 52 s (182 irreducible k-points) to 71 s (362 irreducible k-points) on 4 vCPUs, summing to 3.0 min.", "BoltzTraP2, band interpolation and search for valleys (24 atoms, 54 bands, 98 irreducible k-points): 3 s on 4 vCPUs (Intel Xeon).", "Together these used 12 vCPU-hours."]}}